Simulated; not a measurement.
{"formula": "MgHgSn2As4", "space_group": "I-4", "property": "point defect", "of": {"defect": "Mg vacancy"}, "method": {"name": "r²SCAN+rVV10 supercell at one k-point, searched from several starting structures in PBEsol, corrected for its size, and set against HSE06's band edges", "program": "VASP 6.6.1, with our DFT code for the band edges and the permittivity, and pydefect 0.10.1 for the correction"}, "notes": ["The remaining notes are on the crystal's structure and ground state.", "The ground state's two gaps alone don't show whether spin–orbit coupling has inverted the bands."], "caution": "Some of these results are doubtful; see the notes after them.", "values": {"host_band_gap_eV": 0.46, "stable_charges": [1, 0, -2], "further_charges_may_be_stable": true, "transition_levels": [{"charges": "+1/0", "above_valence_band_eV": 0.19, "below_conduction_band_eV": 0.26}, {"charges": "0/-2", "above_valence_band_eV": 0.2, "below_conduction_band_eV": 0.26}], "formation_energy_with_fermi_level_at_valence_band_top_eV": {"+1": 1.61, "0": 1.8, "-2": 2.2}, "formation_energy_with_fermi_level_in_mid_gap_eV": 1.74, "growth_for_these_energies": {"favours_the_defect": "most", "chemical_potentials_from_elements_at_0_K_eV": {"Mg": -1.39}, "in_equilibrium_with": ["the phases into which the crystal would decompose, in its place", "solid MgSnAs₂ from the Materials Project", "solid MgAs₄ from the Materials Project", "solid SnAs (structure by analogy)"]}, "unpaired_electrons": {"+1": 1, "0": 0, "-2": 0}}, "structure": {"cell": {"a": 6.095, "c": 11.921}, "sites": [["Mg", "2a", 0, 0, 0], ["Hg", "2c", 0, 0.5, 0.25], ["Sn", "2b", 0, 0, 0.5], ["Sn", "2d", 0, 0.5, 0.75], ["As", "8g", 0.2467, 0.2518, 0.8766]], "relaxed_in": "r²SCAN+rVV10", "starting_structure": "a calculated one from the Open Quantum Materials Database"}, "ground_state": {"method": "r²SCAN+rVV10", "program": "our DFT code", "energy_above_hull_meV_per_atom": 13, "magnetic_order": "none"}, "notes_on_the_results": {"notes": ["Charges from +2 to −2 were calculated, in a supercell of 48 atoms whose images lie 11.3 Å apart. There, at one mean-value k-point, away from Γ, VASP relaxed 18 defect structures with PBEsol, and then, with r²SCAN+rVV10, the best at each charge that the defect held. A relaxation stops, often at its first step in the second functional, once it is predicted to gain under 4 meV more in the first or 8 meV in the second, and that gain is counted. One that runs out of steps may have up to 50 meV left. The size correction (after Kumagai and Oba) uses a static permittivity of 15.8 to 17.1 by axis, from our DFT code's perturbation theory with r²SCAN. That functional gives this crystal a direct gap of only 0.19 eV, so the permittivity is a rough one, from a coarse k-mesh that avoids the points of high symmetry.", "Aligned by the mean electrostatic potential, HSE06's valence-band top lies 0.15 eV below r²SCAN+rVV10's, and its conduction-band bottom 0.15 eV above r²SCAN+rVV10's, whose gap is 0.16 eV with the supercell's settings. These values leave out spin–orbit coupling, which narrows the ground state's gap by 0.09 eV. Unless it is said below, a deep level stays put while those edges move, so its depth changes by that edge's shift.", "The level (0/−2) takes more than one electron at once (negative U), and there the charge −1 lies 0.14 eV higher by a hydrogen-like estimate. At a charge of +1 the hole has a wide orbital made of the band's own states, so that hole's energy is counted from the valence-band top, and moves with it from r²SCAN to HSE06.", "At a charge of −2, its 4 nearest As (at first 2.60 Å away) move about 0.35 Å inwards. At a charge of 0, one As atom nearby moves 2.5 Å, into the empty site, and then has 3 As at 2.53 to 2.56 Å. At a charge of +1, with one unpaired electron and 55% of the atoms' spin on two Sn and two As, one As atom nearby moves 2.5 Å, into the empty site, and then has 3 As at 2.53 Å.", "These energies put the crystal 13 meV per atom above its competing phases of other formulas, which is within the functional's error, so it is taken as level with them, which narrows the chemical potentials' range or fixes them.", "The following capture's numbers are only for information, and aren't settled, since a carrier has a wide orbital, which so small a cell confines. At a charge of +1 the defect can capture an electron from the conduction-band bottom, which frees 0.26 eV. The atoms then move, by 3.6 amu^½ Å in mass-weighted distance, and give 0.17 eV to phonons, so the emission peaks at 0.10 eV. Of that relaxation, 0.02 eV is the correction for the cell's size, mostly for the ions' polarisation beyond it. The motion and its forces are only those within the cell. By the forces that set off that motion, the phonons' mean energy is 17 meV, and so the Huang–Rhys factor is 9.8. That makes the band 0.13 eV wide at half its height in the cold, and 0.22 eV at 300 K. The two states' parabolas cross 0.01 eV up, which is the classical barrier to capture without light. Any error in HSE06's gap passes into these energies.", "At a charge of 0 or above, the vacancy's holes can bond the anions around it in many ways. So further starting structures brought those anions together, or moved one towards the empty site. The most promising new structures, if any, were also relaxed in r²SCAN+rVV10, and count where it finds them clearly lower. A still lower one isn't ruled out. That near the conduction-band bottom, and at so high a charge, (0/−2) may not lie in the gap at all, given the error of the correction for the cell's size.", "These further numbers aren't settled. A state at a charge of +2 isn't counted, since a carrier is too loosely held for this method to be trusted on its energy. If it is counted, then by r²SCAN+rVV10's own states, at +2, +1, 0 and −2, (+2/+1) lies 0.00 eV above the valence-band top. A carrier in a wide orbital is counted from its band edge there, and moves with it from r²SCAN to HSE06. The energy of so spread a hole depends on the cell. At its one k-point, the perfect crystal's highest filled level lies 0.17 eV below the valence-band top.", "At a charge of 0 and +1 it has in effect become As on Mg's site beside a vacancy of As. No barrier to that change was calculated, so a plain vacancy may persist, with other levels. Only the nearest neighbours are listed, so longer bonds may be left out.", "The remaining notes are on the crystal's structure and ground state.", "In r²SCAN+rVV10, a gap as narrow as this crystal's is often half the real one, or less."], "on_the_method": {"known_error": "This sort of defect wasn't checked systematically, but donors' levels deeper than 0.1 eV were 0.4 eV from measured ones on average, and anion vacancies' 0.6 eV; formation energies were 0.5 eV off for Schottky and Frenkel pairs, nearly all in halides, and a like calculation of neutral oxygen vacancies was 0.8 eV off."}}, "run_times": {"this_property": ["Our DFT code, r²SCAN single point, 2 runs (8 atoms): 10 s (4×4×4 k-mesh) and 21 s (200 k-points) on 4 vCPUs (Intel Xeon Platinum 8259CL).", "Our DFT code, r²SCAN single point with band energies, 3 runs (8 atoms, 5×5×5 k-mesh): from 15 s (bands at 3 k-points) to 30 s (bands at 97 k-points) on 4 vCPUs (Intel Xeon), summing to 62 s.", "Our DFT code, HSE06 single point (8 atoms, 75 k-points): 71 s on 16 vCPUs (AMD EPYC).", "Our DFT code, HSE06 single point with band energies (8 atoms, 75 k-points, bands at 3 k-points): 2.0 min on 16 vCPUs (AMD EPYC).", "Our DFT code, r²SCAN single point with band energies (8 atoms, 75 k-points, bands at 4 k-points): 12 s on 4 vCPUs (AMD EPYC).", "Our DFT code, r²SCAN DFPT permittivity and Born charges with their ground state (8 atoms, 4×4×4 k-mesh): 3.4 min on 16 vCPUs (AMD EPYC).", "Our DFT code, r²SCAN DFPT Γ-point phonons with their ground state (8 atoms, 4×4×4 k-mesh): 11 min on 16 vCPUs (AMD EPYC).", "pydefect, finite-size charge corrections, 16 runs: 2 to 4 s each on 4 vCPUs, summing to 40 s.", "Its runs, timed or not, include those on the perfect crystal, and any on an element, but not those behind its hull of competing phases."]}}